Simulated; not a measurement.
{"formula": "Cs4I3Cl", "space_group": "Cmmm", "property": "band gap", "method": {"name": "HSE06, without phonons or spin–orbit coupling, but for the values that name the coupling", "program": "dft"}, "notes": ["The change that spin–orbit coupling makes to the gap is from HSE06 made self-consistent with it."], "values": {"band_gap_eV": 4.91, "gap_type": "direct", "valence_top_at": "Γ", "conduction_bottom_at": "Γ", "least_direct_gap_eV": 4.91, "band_gap_with_spin_orbit_eV": 4.63, "least_direct_gap_with_spin_orbit_eV": 4.63}, "structure": {"cell": {"a": 10.609, "b": 14.991, "c": 5.297}, "sites": [["Cs", "4g", 0.2305, 0, 0], ["Cs", "4j", 0, 0.2388, 0.5], ["I", "2c", 0.5, 0, 0.5], ["I", "4e", 0.25, 0.25, 0], ["Cl", "2d", 0, 0, 0.5]], "relaxed_in": "r²SCAN+rVV10", "starting_structure": "a calculated one from the Alexandria database"}, "ground_state": {"method": "r²SCAN+rVV10", "program": "dft", "energy_above_hull_meV_per_atom": 57, "band_gap_eV": 4.35, "band_gap_with_spin_orbit_eV": 4.09, "magnetic_order": "none"}, "notes_on_the_results": {"on_the_method": {"known_error": "In our tests on ten ionic halides to which it gave 4 to 6 eV, HSE06 was 1.1 to 2.6 eV narrower than the measured band gap."}}, "run_times": {"this_property": ["HSE06 single point with band energies (8 atoms, 12 k-points, bands at 3 k-points): 6 s on 16 vCPUs (AMD EPYC).", "HSE06 single point (8 atoms, 12 k-points): 12 s on 16 vCPUs (Intel Xeon).", "HSE06+SOC single point (8 atoms, 12 k-points): 60 s on 16 vCPUs (Intel Xeon).", "Together these used 21 vCPU-minutes."]}}